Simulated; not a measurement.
{"formula": "CuH10C10P2O2I", "space_group": "C2", "property": "orbital make-up of the electronic states", "method": {"name": "r²SCAN+rVV10, with Löwdin's projections of the states", "program": "our DFT code", "known_error": "In our tests on 61 crystals, our DFT code and VASP agreed within 0.05 eV on a centre and 1 point on a share nine times in ten, but another choice of orbitals often changes a share by 10 to 60% of itself, and typically moves a centre by 0.1 eV, or by 0.3 for an early metal's d and 0.7 for a metal's p."}, "notes": ["Our DFT code projects the states on free atoms' orbitals, made orthogonal by Löwdin's method, and our own script averages over energy, so counts and shares are approximate.", "A shell's centre is the mean energy of the middle 80% of its filled states, over all its element's atoms, and its marks are the means around their 10% and 90% points. Its count includes its share of the bonds, so a formally empty shell has one too.", "Energies are from the valence-band top, and states are counted down to −12 eV. A shell may have gaps between its marks, so its centre is a mean and needn't be a level. Weight in a distant band can pull a mark far out, and the centre too.", "The shares of the highest filled and the lowest empty state are means over any states that are degenerate with them. Those within 0.3 eV can differ, since a flatter band nearby can outweigh that state.", "The rest of the states lies in shells that aren't named, such as most elements' outer s, or in no orbital, as between the atoms. Most metals' empty p shells aren't projected on, so their neighbours' counts and shares take in part of that weight.", "These states are calculated without spin–orbit coupling, which would split I 5p.", "The remaining notes are on the crystal's structure and ground state.", "r²SCAN binds monovalent Cu in halides too weakly against divalent Cu and the metal, by 0.3 to 0.5 eV for each Cu atom in our tests against measurement. So it makes the real CuCl, CuBr and CuI unstable, and halides with less Cu too stable.", "r²SCAN+rVV10 puts Cu's and Ag's filled d levels too high, so such a compound's gap is typically 0.6 to 1.1 eV too narrow, and can close."], "caution": "Some of these results are doubtful; see the notes after them.", "structure": {"cell": {"a": 21.268, "b": 7.343, "c": 4.028, "beta": 91.37}, "sites": [["Cu", "2a", 0, 0.0002, 0], ["H", "4c", 0.0609, 0.4568, 0.1776], ["H", "4c", 0.12, 0.8647, 0.6324], ["H", "4c", 0.1587, 0.6186, 0.0729], ["H", "4c", 0.2458, 0.1655, 0.604], ["H", "4c", 0.2475, 0.4727, 0.809], ["C", "4c", 0.0986, 0.3865, 0.0533], ["C", "4c", 0.1538, 0.0985, 0.7557], ["C", "4c", 0.1542, 0.4774, 0.9945], ["C", "4c", 0.2045, 0.2165, 0.7267], ["C", "4c", 0.2049, 0.3948, 0.8417], ["P", "4c", 0.0849, 0.1631, 0.9502], ["O", "4c", 0.1604, 0.9279, 0.6308], ["I", "2b", 0, 0.7652, 0.5]], "relaxed_in": "r²SCAN+rVV10", "starting_structure": "a measured one from the Crystallography Open Database"}, "values": {"filled_shells": {"Cu 3d": {"electrons_per_atom": 9.7, "centre_eV": -1.99, "lower_mark_eV": -3.4, "upper_mark_eV": -0.6}, "H 1s": {"electrons_per_atom": 0.6, "centre_eV": -6.58, "lower_mark_eV": -10.5, "upper_mark_eV": -3.6}, "C 2p": {"electrons_per_atom": 2.9, "centre_eV": -5.36, "lower_mark_eV": -10.0, "upper_mark_eV": -1.5}, "P 3p": {"electrons_per_atom": 3.1, "centre_eV": -3.51, "lower_mark_eV": -8.0, "upper_mark_eV": -0.8}, "O 2p": {"electrons_per_atom": 4.6, "centre_eV": -5.84, "lower_mark_eV": -10.2, "upper_mark_eV": -2.1}, "I 5p": {"electrons_per_atom": 5.5, "centre_eV": -2.17, "lower_mark_eV": -3.7, "upper_mark_eV": -0.5}}, "shares_within_0.3_eV_of_the_valence_band_top_percent": {"I 5p": 34, "Cu 3d": 31, "C 2p": 17, "P 3p": 10, "O 2p": 4, "the rest": 5}, "shares_within_0.3_eV_of_the_conduction_band_bottom_percent": {"C 2p": 52, "P 3p": 30, "I 5p": 3, "Cu 3d": 3, "O 2p": 1, "H 1s": 1, "the rest": 10}, "shares_of_the_highest_filled_state_percent": {"I 5p": 43, "Cu 3d": 28, "C 2p": 15, "P 3p": 7, "O 2p": 3, "the rest": 3}, "shares_of_the_lowest_empty_state_percent": {"C 2p": 52, "P 3p": 30, "I 5p": 4, "Cu 3d": 3, "O 2p": 1, "H 1s": 1, "the rest": 10}}, "ground_state": {"method": "r²SCAN+rVV10", "program": "our DFT code", "energy_above_hull_meV_per_atom": 258, "magnetic_order": "none"}, "notes_on_the_results": {"notes": ["What a shell has below the lowest energy that is counted, as in the 2s bands of N, O and F, is left out, so its count can be short. That limit may run through a band here, so the marks and centres of H 1s and O 2p may depend on it."]}, "run_times": {"this_property": ["Our DFT code, r²SCAN+rVV10 single point with density of states (26 atoms, 96 k-points, 896-point k-mesh for the density of states): 98 s on 16 vCPUs (AMD EPYC)."]}}